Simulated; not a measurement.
{"formula": "PaPtBe", "space_group": "P6_3/mmc", "property": "magnetic ground state among collinear orders", "method": {"name": "r²SCAN", "program": "dft", "known_error": "On compounds of Ce, Yb and the actinides in our tests, it told rightly whether a magnet has a net moment or is an antiferromagnet in 29 of 41, and gave moments to 30 of 43 that have no magnetic order. Its competing phases and elements may have used any of our builds. Put on one zero, their energies agreed within 0.13 meV per atom in nine of ten, but about one magnetic run in fifty ended in another state."}, "notes": ["The moments are spins alone, and a site's is that within a sphere whose radius is about 0.4 of its atom's shortest bond.", "The values with spin–orbit coupling rest on a further run, with no atom moved and the spins started along c. All the others leave it out.", "Few compounds of Pa have been made, so a missing competing phase is likelier than usual.", "DFT can miss strong correlation in the 5f bands of protactinium, so the real states at the Fermi level may be quite different."], "caution": "Some of these results are doubtful; see the notes after them.", "values": {"magnetic_order": "ferromagnetic", "kind_of_order_is_decided_in_this_method": false, "net_moment_μB_per_formula_unit": 0.2, "magnetisation_T": 0.043, "site_moments_μB": {"Pa": 0.12}, "spin_polarisation_at_fermi_level_percent": -7, "with_spin_orbit": {"net_spin_moment_μB_per_formula_unit": 0.0}, "without_it_on_the_same_k_points": {"net_spin_moment_μB_per_formula_unit": 0.17}}, "structure": {"cell": {"a": 4.235, "c": 6.808}, "sites": [["Pa", "2a", 0, 0, 0], ["Pt", "2c", "1/3", "2/3", 0.25], ["Be", "2d", "1/3", "2/3", 0.75]], "relaxed_in": "r²SCAN", "starting_structure": "a calculated one from the Open Quantum Materials Database"}, "ground_state": {"method": "r²SCAN", "program": "dft", "energy_above_hull_meV_per_atom": 7}, "notes_on_the_results": {"notes": ["The polarisation is averaged over about 0.1 eV, and is negative since it favours the minority spin.", "The magnetic order is undecided, since a rougher run with opposed spins, which are slight within the atomic spheres, ended near or below parallel spins and wasn't followed up. The values are for the lowest of the other states. DFT often gives a metal weak moments that the real one lacks, so this one's may not be real.", "No state is clearly lower than this one, of those found from seven collinear starts. One rougher run, whose opposed spins are slight within the atomic spheres, ended 2.0 meV per Pa above parallel spins, and isn't counted among the other states.", "Its states at the Fermi level have no value with spin–orbit coupling, since the ground state and the further runs with it and without it don't all have the same net moment, which may or may not be the coupling's doing.", "The moments vanish in a run with spin–orbit coupling, so the magnetic order that is given may exist only without it."]}}